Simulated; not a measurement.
{"fragment": "CH2CN", "formula": "C2H2N", "face": "Mo(110)", "about": "Part of a network of reactions for the thermal atomic layer deposition of Mo on itself. The slab was cut from the crystal at rev-vdW-DF2's lattice (a = 3.149 Å), and is 6.7 Å thick, with its lowest 50% of atoms held. In rev-vdW-DF2's tests of this slab with Cl, CO and an adatom, a finer k-mesh than the energies' moved an energy of adsorption by up to 0.03 eV (1.5%), a wider cell (where the site was the same) by 0.02 eV (0.8%), and more held layers by 0.02 eV (0.9%), where the percentages are of those energies' mean size. ", "method": "Plane-wave PAW DFT. rev-vdW-DF2 made the structures and vibrations, from starts that learned potentials proposed, and r²SCAN+rVV10, optB88-vdW and RPBE are single points on those structures. optB88-vdW is close kin to rev-vdW-DF2, so their agreement shows little, and RPBE has no dispersion, so it binds large fragments too weakly. A star marks what is adsorbed. Each fragment is alone in its cell on a clean face, where a film that grows is crowded and rough. Energies are electronic, with no zero-point energy unless they say so. The slab is Mo64, with its lowest 32 atoms held, in a cell of 1.12 nm² by 22.5 Å, with a dipole correction. Its k-mesh is 2×2 shifted for structures and 3×3 for energies, which are extrapolated from a Gaussian smearing of 0.2 eV. Each energy had a search for lower electronic states. rev-vdW-DF2's also tested for a magnet, and the other methods have spin only where it found one. Free molecules and solids were relaxed in rev-vdW-DF2 too, in cells and meshes of their own, and each method has one cutoff for them and the slab. Atoms count as bonded within 1.22 times the sum of their covalent radii plus 0.1 Å, and hollows of different stacking aren't told apart. Wavenumbers are with the slab held still, so by the reduced mass the stretch of a bond to one of its atoms is too low, by up to about half where that atom is much the lighter.", "search": "The learned potential PET-MAD relaxed 48 starts, which were made by docking it at random sites. It then tried 32 changes to the lowest. Another learned potential relaxed 96 more starts. DFT relaxed 5 of the proposed structures.", "known_errors": ["Against 9 binding energies of H, O and small molecules on Ru, Rh and Ir, derived from measurements, the mean absolute error was 0.33 eV (29% of the mean size) in rev-vdW-DF2, 0.49 (43%) in r²SCAN+rVV10, 0.33 (29%) in optB88-vdW and 0.29 (25%) in RPBE. In rev-vdW-DF2, all of them were too strong. RPBE's error is mostly that of NH₃ and two alkanes, which it binds too weakly or not at all. In rev-vdW-DF2, 7 differences between them of over 0.2 eV (0.61 on average) were 25% off, and 100% had the right sign. So rev-vdW-DF2 missed our pass mark (0.2 eV and 25%, with differences under 50% off and 85% right in sign). Trends between faces are barely tested. No measured case had a halogen, a precursor or a large ligand, or was on Mo or a compound.", "A random 75 early fragments were searched again, about three times as hard and from another seed. In rev-vdW-DF2 that found a state over 0.1 eV lower (3% of a mean formation energy) in 6 of them, by at most 0.8 eV. The larger ones among them had had about 50 to 65 starts on PET-MAD, where later ones have 112."], "formation_energy_eV": {"reaction": "2 CH4(g) + NH3(g) → CH2CN* + 4.5 H2(g)", "rev-vdW-DF2": 1.12, "r²SCAN+rVV10": 1.34, "optB88-vdW": 1.13, "RPBE": 2.24, "range": "1.12 eV, 77% of their mean size (0.22 eV without RPBE)", "signs": "agree"}, "in_rev-vdW-DF2": {"bonded": "C to 1 Mo; C to 3 Mo; N to 3 Mo", "bonds_to_the_slab_Å": {"C1–Mo(s)": [2.35], "C4–Mo(s)": [2.17, 2.24, 2.52], "N5–Mo(s)": [2.06, 2.07, 2.25]}, "own_bonds_Å": {"C1–H2": 1.09, "C1–H3": 1.1, "C1–C4": 1.44, "C4–N5": 1.39}, "bader_charge_e": -1.43, "bader_charges_e": {"C1": -0.23, "H2": 0.03, "H3": 0.05, "C4": -0.04, "N5": -1.24}, "work_function_eV": {"clean": 4.84, "with_it": 4.69}, "d_band_centre_of_the_bonded_atoms_when_clean_eV": -0.21, "largest_move_of_a_slab_atom_Å": 0.15, "wavenumbers_cm-1": "164 185 279 362 373 527 567 671 836 957 1044 1195 1385 2975 3058", "poses_and_their_eV_above_it_on_the_structures_mesh": [["C to 1 Mo; C to 3 Mo; N to 3 Mo", 0.0], ["C to 1 Mo; C to 3 Mo; N to 3 Mo", 0.1], ["C to 2 Mo (×2); N to 3 Mo", 0.25]], "structure_Å": "C1 0.00 0.00 2.24; H2 0.67 -0.82 2.53; H3 -0.88 0.14 2.88; C4 0.56 1.14 1.57; N5 -0.28 2.20 1.29; Mo(s) -0.81 0.40 0.07; Mo(s) 2.07 0.51 0.04; Mo(s) 1.12 3.08 0.07; Mo(s) -1.70 3.09 0.08"}, "run_times": ["a search for a fragment's poses with the learned potential PET-MAD (69 atoms): 111 s on 16 vCPUs (AMD EPYC).", "relaxations with a learned potential, and not DFT (69 atoms): 15 s on one shared H100.", "rev-vdW-DF2 relaxation of a slab, 6 runs (64 to 69 atoms): 29 to 129 s each on 16 vCPUs (AMD EPYC).", "rev-vdW-DF2 single point on a slab, with a search for lower electronic states, 3 runs (64 to 69 atoms): 19 to 242 s each on 16 vCPUs (AMD EPYC).", "r²SCAN+rVV10 single point on a slab, with a search for lower electronic states, 2 runs (64 to 69 atoms): 123 to 142 s each on 16 vCPUs (AMD EPYC).", "optB88-vdW single point on a slab, with a search for lower electronic states, 2 runs (64 to 69 atoms): 37 to 44 s each on 16 vCPUs (AMD EPYC).", "RPBE single point on a slab, with a search for lower electronic states, 2 runs (64 to 69 atoms): 32 to 38 s each on 16 vCPUs (AMD EPYC).", "rev-vdW-DF2 force constants of an adsorbate by finite differences in the DFT code (69 atoms): 361 s on 16 vCPUs (AMD EPYC)."]}